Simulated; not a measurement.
{"material": "A free film of monoclinic (P2₁/c) ZrO2 with (-101) faces, 8 layers of cations thick, at its crystal's own lattice, with 3 × (O replaced by 2 F) on each face of the cell", "series": ["A free film of monoclinic (P2₁/c) ZrO2 with (-101) faces, 8 layers of cations thick, at its crystal's own lattice, with both faces ended alike. What changes is the ending.", "A free film of a compound in the phase monoclinic (P2₁/c) with (-101) faces, 8 layers of cations thick, at its crystal's own lattice, with 3 × (O replaced by 2 F) on each face of the cell. What changes is the compound.", "A free film of ZrO2 with faces that come from the fluorite cube's {110}, 8 layers of cations thick, at its crystal's own lattice, with 3 × (O replaced by 2 F) on each face of the cell. What changes is the phase and its face.", "A free film of monoclinic (P2₁/c) ZrO2 with (-101) faces, 8 layers of cations thick, at its crystal's own lattice, with n × (O replaced by 2 F) on each face of the cell. What changes is the number n."], "method": "Plane-wave PAW DFT in VASP 6.6.1, with static nuclei and a 600 eV cutoff, on a neutral periodic film of Zr16O26F12 with 14 Å of vacuum and a dipole correction. It was cut from the crystal's r²SCAN+rVV10 structure (indexed on a cell of 5.130, 5.234 and 5.291 Å at 90.0°, 99.1° and 90.0°), with a face of 5.234 × 6.760 Å at 90.0°. Energies are on a 2×1 k-mesh that is shifted off Γ. Levels are on a 2×2 one with Γ, which can miss a band's edge, and so are HSE06's energies, as differences from r²SCAN+rVV10's. One-shot HSE06 is HSE06's energy and levels on r²SCAN+rVV10's orbitals, without self-consistency. There is no vibrational energy, substrate or electrode. The learned potential PET-MAD, with an electrostatic term of ours, relaxed 814 arrangements of a face on 1 cut of the crystal, with the inside held, and then 37 whole films. It also relaxed 1 start made from the forms that like films take at another thickness or strain, in a smaller cell or in a like compound. This film comes from such a start. With steps from PET-MAD, r²SCAN+rVV10 relaxed 6 structures, and this is the lowest that keeps the phase. The others ended +1.58, +1.67, +1.69, +1.77 and +1.80 eV from it. No larger cell was searched, and no other phase unless this film or a like one fell into it. Every atom was free, with no symmetry. The other functionals' values are single points on that structure and on its crystal's. By our own marks, a film keeps its phase if at most a twentieth of its middle layers' bonds break, as few are new, and as vectors they lie within 0.42 Å of the crystal's on average. A bond that moves by over 1.2 Å counts as broken.", "known_errors": ["We have no measured energy for this sort of ending.", "The crystals' ionisation energies in HSE06, one-shot or self-consistent, against 9 from photoemission on oxides and GaN: 7% off on average (our mark is 10%), and 3 are too large in size; the changes between them are 71% off (mark 50%), and 24 of 27 go the right way. This missed our marks.", "A search with twice the effort, from another seed, found a lower form, by over 0.02 J/m², in 3 of 34 films with an ending or moved ions that keep their phase. The largest gain was 0.09 J/m², or 8% of their mean surface energy.", "The records give the forms so found, but a film with no such start may have missed as much.", "In PBEsol, Quantum ESPRESSO's energies for each area differ from VASP's by 1.1% on average, in 82 of our bare films.", "On average over the 319 of our bare ZrO2 films that had both, one-shot HSE06 differs from self-consistent HSE06 by 0.2% in the energy for each area, +0.05 eV (+0.6%) in the ionisation energy and +0.12 eV (+2.4%) in the gap."], "thickness_at_the_crystal's_density_nm": 1.59, "r²SCAN+rVV10_phase": "Of the 76 bonds that its middle has as cut, it has broken 0, and it has made 0 new. As vectors they lie 0.03 Å from the crystal's. The coordination there is 6.8. So it keeps its phase.", "energies": {"about": "The film's energy over that of its crystal and the gases, for the area of its two faces, so it's their mean. The cell takes up 12 HF and gives off 6 H2O, as free molecules at 0 K.", "surface_energy_J_per_m2": {"r²SCAN+rVV10": -1.325, "r²SCAN": -1.448, "PBEsol": -1.237, "LDA": -1.401, "one-shot HSE06": -1.286}, "the_compound's_usual_phase": "monoclinic (P2₁/c)", "the_film's_energy_over_that_phase's_crystal_and_the_gases_meV_per_cation": {"r²SCAN+rVV10": -365.7, "r²SCAN": -399.7, "PBEsol": -341.5, "LDA": -386.8, "one-shot HSE06": -355.1}, "coverage": "8.48 × (O replaced by 2 F) per nm²", "energy_of_the_change_from_the_bare_film_eV": {"for": "each (O replaced by 2 F)", "r²SCAN+rVV10": -2.193, "r²SCAN": -2.144, "PBEsol": -1.898, "LDA": -2.148, "one-shot HSE06": -1.953, "methods_agree_on_the_sign": "yes"}}, "r²SCAN+rVV10_stress": {"about": "The film's stress beyond its crystal's, as the mean of its two faces. It's positive where a face would shrink, and x is along the cell's first axis.", "surface_stress_N_per_m": {"xx": -0.12, "yy": 0.05, "xy": -0.31}}, "levels_eV": {"the_top's_vacuum_over_the_bottom's": {"r²SCAN+rVV10": 0.0, "r²SCAN": 0.0, "PBEsol": 0.0, "LDA": 0.0}, "about_the_edges": "Against the vacuum beside each face. The film's own edges are its last filled and first empty levels, wherever in the film they lie. The crystal's edges are those of the bulk, placed by the mean potential at the middle layers' cations, so they leave out surface states and confinement.", "the_film's_own_edges": {"r²SCAN+rVV10": {"top": {"ionisation_energy": 8.87, "electron_affinity": 4.61}, "bottom": {"ionisation_energy": 8.87, "electron_affinity": 4.61}, "gap": 4.26}, "one-shot HSE06": {"top": {"ionisation_energy": 9.61, "electron_affinity": 4.16}, "bottom": {"ionisation_energy": 9.61, "electron_affinity": 4.16}, "gap": 5.45}}, "the_crystal's_edges": {"r²SCAN+rVV10": {"top": {"ionisation_energy": 8.84, "electron_affinity": 4.7}, "bottom": {"ionisation_energy": 8.84, "electron_affinity": 4.7}, "gap": 4.14}, "one-shot HSE06": {"top": {"ionisation_energy": 9.57, "electron_affinity": 4.26}, "bottom": {"ionisation_energy": 9.57, "electron_affinity": 4.26}, "gap": 5.31}}, "change_in_the_crystal's_ionisation_energy_from_the_bare_film_as_the_faces'_mean": {"r²SCAN+rVV10": 2.17, "one-shot HSE06": 2.16, "methods_agree_on_the_sign": "yes"}}, "r²SCAN+rVV10_structure": {"about": "Coordinations are Hoppe's effective ones, with their weighted bond lengths. An anion's charge is Bader's, with its hydrogens'. A face's anions are those down to 1.2 Å under its outer layer of cations.", "space_group_within_0.05_A": "P-1", "its_cut_leaves_two_like_faces": true, "the_crystal": {"coordination": 6.7, "bond_A": 2.143, "bader_charge_e": 2.67, "anions": ["4 O on 3 cations at 2.10 Å, -1.31 e", "4 O on 4 cations at 2.21 Å, -1.36 e"]}, "layers_of_cations_from_the_top": {"coordination": [6.6, 7.3, 6.7, 6.8, 6.8, 6.7, 7.3, 6.6], "bond_A": [2.095, 2.154, 2.146, 2.143, 2.143, 2.146, 2.153, 2.095], "bader_charge_e": [2.78, 2.71, 2.68, 2.67, 2.67, 2.68, 2.71, 2.78]}, "each_face's_anions_and_any_foreign_ones_inside": {"top": ["1 F on 1 cation at 1.88 Å, -0.65 e", "5 F on 2 cations at 2.13 Å, -0.74 e", "1 O on 4 cations at 2.18 Å, -1.33 e"], "bottom": ["1 F on 1 cation at 1.88 Å, -0.65 e", "5 F on 2 cations at 2.13 Å, -0.74 e", "1 O on 4 cations at 2.18 Å, -1.33 e"]}, "cell_A": [[5.234, 0.0, 0.0], [0.0, 6.76, 0.0], [0.0, 0.0, 32.2]], "fractional_positions": {"F": "0.9425 0.7689 0.7833; 0.7868 0.4031 0.7452; 0.2717 0.3815 0.7432; 0.4108 0.7517 0.7410; 0.6239 0.0729 0.7159; 0.0844 0.9116 0.7007; 0.9147 0.8671 0.2992; 0.3751 0.7058 0.2840; 0.5882 0.0266 0.2589; 0.7265 0.3966 0.2565; 0.2115 0.3758 0.2547; 0.0571 0.0091 0.2167", "Zr": "0.0433 0.6331 0.7350; 0.5426 0.3624 0.6931; 0.4586 0.8682 0.6765; 0.9606 0.6149 0.6298; 0.0413 0.1310 0.6158; 0.5391 0.8736 0.5695; 0.4591 0.3879 0.5530; 0.9592 0.1310 0.5084; 0.0401 0.6476 0.4915; 0.5401 0.3906 0.4468; 0.4601 0.9049 0.4304; 0.9578 0.6477 0.3841; 0.0386 0.1637 0.3700; 0.5404 0.9105 0.3234; 0.4564 0.4163 0.3068; 0.9556 0.1455 0.2648", "O": "0.7509 0.6478 0.6874; 0.2658 0.5764 0.6757; 0.3494 0.1645 0.6560; 0.8402 0.3226 0.6524; 0.7506 0.9074 0.6278; 0.2404 0.8411 0.6186; 0.1532 0.4186 0.5929; 0.6537 0.5819 0.5906; 0.7415 0.1649 0.5658; 0.2578 0.0957 0.5575; 0.3424 0.6801 0.5319; 0.8438 0.8396 0.5295; 0.7580 0.4241 0.5041; 0.2412 0.3544 0.4958; 0.1553 0.9389 0.4704; 0.6568 0.0985 0.4680; 0.7413 0.6828 0.4424; 0.2577 0.6137 0.4341; 0.3454 0.1967 0.4093; 0.8459 0.3600 0.4070; 0.7587 0.9376 0.3813; 0.2485 0.8712 0.3721; 0.1590 0.4561 0.3475; 0.6498 0.6141 0.3439; 0.7333 0.2024 0.3241; 0.2482 0.1309 0.3125"}}, "notes_on_the_results": {"doubts": ["It lies on another cut of the crystal than the one that breaks the fewest bonds, on which it ended higher or left its phase. Its cut leaves part of a rumpled layer on each face, so each of its layers here joins parts of two. Like films may lie on either cut, and a difference between them can be mainly due to that.", "The bare film that its change counts from lies on another cut of the crystal, so that change includes rearranging the film from one cut to the other."]}, "run_times": ["a crystal's r²SCAN+rVV10 relaxation in VASP, with steps from PET-MAD (12 atoms): 274 s on 16 vCPUs (AMD EPYC).", "a search of the faces with the learned potential PET-MAD, 5 runs (48 to 54 atoms): 136 to 421 s each on 16 vCPUs (AMD EPYC, Intel Xeon).", "a film's r²SCAN+rVV10 relaxation in VASP, with steps from PET-MAD, 8 runs (48 to 54 atoms): 740 to 2,284 s each on 16 vCPUs (AMD EPYC, Intel Xeon).", "relaxations with the learned potential PET-MAD, 3 runs (48 to 54 atoms): 37 to 49 s each on 8 vCPUs (AMD EPYC, Intel Xeon).", "a film's single points in VASP, in r²SCAN+rVV10, r²SCAN, PBEsol and the LDA, with Bader's charges by critic2, 2 runs (48 to 54 atoms): 662 to 1,255 s each on 16 vCPUs (AMD EPYC).", "a film's one-shot HSE06 single point in VASP, after one in r²SCAN+rVV10, 2 runs (48 to 54 atoms): 820 to 1,278 s each on 16 vCPUs (AMD EPYC, Intel Xeon).", "a crystal's single points in VASP, in r²SCAN+rVV10, r²SCAN, PBEsol and the LDA, with Bader's charges by critic2 (12 atoms): 153 s on 8 vCPUs (AMD EPYC).", "a crystal's one-shot HSE06 single point in VASP, after one in r²SCAN+rVV10, 2 runs (12 atoms): 177 to 197 s each on 8 vCPUs (AMD EPYC).", "a crystal's single points in VASP, in r²SCAN+rVV10, r²SCAN, PBEsol and the LDA, with Bader's charges by critic2 (12 atoms): 179 s on 16 vCPUs (AMD EPYC).", "a film's HSE06 single point in VASP, after one in r²SCAN+rVV10 (48 atoms): 4,230 s on 32 vCPUs (Intel Xeon).", "a crystal's HSE06 single point in VASP, after one in r²SCAN+rVV10 (12 atoms): 1,122 s on 16 vCPUs (AMD EPYC).", "a molecule's r²SCAN+rVV10 relaxation in VASP, and its single points in the other functionals, 2 runs (2 to 3 atoms): 457 to 496 s each on 16 vCPUs (AMD EPYC)."]}